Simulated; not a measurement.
{"series": "Ions by the loss of F from MF4(thf), in the gas", "what_changes": "the central atom, M", "about": "These values are gathered from the members' own records, and the series may have further members that aren't given here. A pair of members is compared in the methods that have both. The methods disagree on it if two put it in opposite orders, each by more than any stated margin, and it's otherwise too close to tell if one is within that margin. Signs are counted likewise. A percentage is null where the mean size is within the margin. Agreement between methods doesn't show that they're right.", "quantities": [{"quantity": "the threshold at 0 K of dissociative attachment, with the electron on what is lost, in eV", "methods_and_checks": ["A threshold is the least energy that an electron has to bring for the parts at rest, with no barrier or resonance calculated, and a negative one means that the step gives out energy. Single points in PySCF, in a triple-zeta basis with diffuse functions (quadruple zeta for CCSD(T)), on ωB97X-D3(BJ) structures, with a shared spin–orbit shift and, unless the value is vertical, zero-point energy. A member may never have been made. Each ion has the lowest form that any start reached. Other isomers weren't searched for, and may lie lower. Thresholds of attachment aren't checked against measurements."], "members": [{"member": "e⁻ + TiF4(thf) → TiF3(thf) + F⁻", "ωB97M-V": 1.91, "PBE0-D3(BJ)": 2.05, "r²SCAN-D4": 2.58, "B2GP-PLYP-D3(BJ)": 2.01}, {"member": "e⁻ + ZrF4(thf) → ZrF3(thf) + F⁻", "ωB97M-V": 3.44, "PBE0-D3(BJ)": 3.39, "r²SCAN-D4": 3.46, "B2GP-PLYP-D3(BJ)": 3.42}, {"member": "e⁻ + HfF4(thf) → HfF3(thf) + F⁻", "ωB97M-V": 3.7, "PBE0-D3(BJ)": 3.62, "r²SCAN-D4": 3.69, "B2GP-PLYP-D3(BJ)": 3.67}, {"member": "e⁻ + SiF4(thf) → SiF3(thf) + F⁻", "ωB97M-V": 3.56, "PBE0-D3(BJ)": 3.36, "r²SCAN-D4": 3.41, "B2GP-PLYP-D3(BJ)": 3.46}, {"member": "e⁻ + GeF4(thf) → GeF3(thf) + F⁻", "ωB97M-V": 1.9, "PBE0-D3(BJ)": 1.86, "r²SCAN-D4": 1.92, "B2GP-PLYP-D3(BJ)": 1.96}, {"member": "e⁻ + SnF4(thf) → SnF3(thf) + F⁻", "ωB97M-V": 1.45, "PBE0-D3(BJ)": 1.41, "r²SCAN-D4": 1.48, "B2GP-PLYP-D3(BJ)": 1.43}], "agreement": {"margin": 0.05, "all methods": {"on_each_member's_sign": {"agree": 6, "disagree": 0}, "on_each_pair's_order": {"agree": 13, "disagree": 0, "too_close_to_tell": 2}}, "PBE0-D3(BJ) against ωB97M-V": {"on_each_member's_sign": {"agree": 6, "disagree": 0}, "on_each_pair's_order": {"agree": 13, "disagree": 0, "too_close_to_tell": 2}, "mean_difference": -0.045, "mean_absolute_difference_as_percent_of_the_mean_size": 3.4, "mean_absolute_difference_in_changes_between_members_as_percent_of_their_mean_size": 10.3}, "r²SCAN-D4 against ωB97M-V": {"on_each_member's_sign": {"agree": 6, "disagree": 0}, "on_each_pair's_order": {"agree": 13, "disagree": 0, "too_close_to_tell": 2}, "mean_difference": 0.0967, "mean_absolute_difference_as_percent_of_the_mean_size": 5.6, "mean_absolute_difference_in_changes_between_members_as_percent_of_their_mean_size": 23.8}, "B2GP-PLYP-D3(BJ) against ωB97M-V": {"on_each_member's_sign": {"agree": 6, "disagree": 0}, "on_each_pair's_order": {"agree": 13, "disagree": 0, "too_close_to_tell": 2}, "mean_difference": -0.00167, "mean_absolute_difference_as_percent_of_the_mean_size": 2.1, "mean_absolute_difference_in_changes_between_members_as_percent_of_their_mean_size": 7.2}}}, {"quantity": "the threshold at 0 K of dissociative ionisation, in eV", "methods_and_checks": ["A threshold is the least energy that an electron has to bring for the parts at rest, with no barrier or resonance calculated, and a negative one means that the step gives out energy. Single points in PySCF, in a triple-zeta basis with diffuse functions (quadruple zeta for CCSD(T)), on ωB97X-D3(BJ) structures, with a shared spin–orbit shift and, unless the value is vertical, zero-point energy. A member may never have been made. Each ion has the lowest form that any start reached. Other isomers weren't searched for, and may lie lower. The check that follows covers only the members that are marked as within it. On 16 measured thresholds of dissociative ionisation (of halomethanes, three hydrides and three carbonyls), ωB97M-V is off by a mean of 0.25 eV (2.1%), which passes the limit of 3% that was set beforehand, as do its trends."], "members": [{"member": "e⁻ + TiF4(thf) → TiF3(thf)⁺ + F + 2 e⁻", "ωB97M-V": 12.07, "PBE0-D3(BJ)": 11.92, "r²SCAN-D4": 12.07, "B2GP-PLYP-D3(BJ)": 12.0}, {"member": "e⁻ + ZrF4(thf) → ZrF3(thf)⁺ + F + 2 e⁻", "ωB97M-V": 12.26, "PBE0-D3(BJ)": 12.08, "r²SCAN-D4": 12.23, "B2GP-PLYP-D3(BJ)": 12.22}, {"member": "e⁻ + HfF4(thf) → HfF3(thf)⁺ + F + 2 e⁻", "ωB97M-V": 12.35, "PBE0-D3(BJ)": 12.17, "r²SCAN-D4": 12.34, "B2GP-PLYP-D3(BJ)": 12.31}, {"member": "e⁻ + SiF4(thf) → SiF3(thf)⁺ + F + 2 e⁻", "ωB97M-V": 11.79, "PBE0-D3(BJ)": 11.67, "r²SCAN-D4": 11.79, "B2GP-PLYP-D3(BJ)": 11.7}, {"member": "e⁻ + GeF4(thf) → GeF3(thf)⁺ + F + 2 e⁻", "ωB97M-V": 11.91, "PBE0-D3(BJ)": 11.76, "r²SCAN-D4": 11.95, "B2GP-PLYP-D3(BJ)": 11.83}, {"member": "e⁻ + SnF4(thf) → SnF3(thf)⁺ + F + 2 e⁻", "ωB97M-V": 12.19, "PBE0-D3(BJ)": 12.03, "r²SCAN-D4": 12.23, "B2GP-PLYP-D3(BJ)": 12.12}], "agreement": {"margin": 0.05, "all methods": {"on_each_member's_sign": {"agree": 6, "disagree": 0}, "on_each_pair's_order": {"agree": 14, "disagree": 0, "too_close_to_tell": 1}}, "PBE0-D3(BJ) against ωB97M-V": {"on_each_member's_sign": {"agree": 6, "disagree": 0}, "on_each_pair's_order": {"agree": 14, "disagree": 0, "too_close_to_tell": 1}, "mean_difference": -0.157, "mean_absolute_difference_as_percent_of_the_mean_size": 1.3, "mean_absolute_difference_in_changes_between_members_as_percent_of_their_mean_size": 10.1}, "r²SCAN-D4 against ωB97M-V": {"on_each_member's_sign": {"agree": 6, "disagree": 0}, "on_each_pair's_order": {"agree": 14, "disagree": 0, "too_close_to_tell": 1}, "mean_difference": 0.00667, "mean_absolute_difference_as_percent_of_the_mean_size": 0.2, "mean_absolute_difference_in_changes_between_members_as_percent_of_their_mean_size": 12.6}, "B2GP-PLYP-D3(BJ) against ωB97M-V": {"on_each_member's_sign": {"agree": 6, "disagree": 0}, "on_each_pair's_order": {"agree": 15, "disagree": 0}, "mean_difference": -0.065, "mean_absolute_difference_as_percent_of_the_mean_size": 0.5, "mean_absolute_difference_in_changes_between_members_as_percent_of_their_mean_size": 9.3}}}, {"quantity": "the threshold at 0 K of dissociative attachment, with the electron on what remains, in eV", "methods_and_checks": ["A threshold is the least energy that an electron has to bring for the parts at rest, with no barrier or resonance calculated, and a negative one means that the step gives out energy. Single points in PySCF, in a triple-zeta basis with diffuse functions (quadruple zeta for CCSD(T)), on ωB97X-D3(BJ) structures, with a shared spin–orbit shift and, unless the value is vertical, zero-point energy. A member may never have been made. Each ion has the lowest form that any start reached. Other isomers weren't searched for, and may lie lower. Thresholds of attachment aren't checked against measurements."], "members": [{"member": "e⁻ + TiF4(thf) → TiF3(thf)⁻ (as loosely held pieces) + F", "note": "TiF3(thf)⁻ has 1 stretched or broken Ti–O bond (5.11 Å). Without the long bond, its pieces are TiF3 (Hirshfeld charge -0.89) and C4H8O (Hirshfeld charge -0.11). So this value isn't comparable with an intact ion's. The methods disagree on the spin of TiF3(thf)⁻: the triplet is lower in PBE0-D3(BJ) and B2GP-PLYP-D3(BJ), by up to 0.06 eV. The relaxed TiF3(thf)⁻ is taken as the singlet in every method.", "ωB97M-V": 4.95, "PBE0-D3(BJ)": 5.08, "r²SCAN-D4": 5.59, "B2GP-PLYP-D3(BJ)": 5.29}, {"member": "e⁻ + ZrF4(thf) → ZrF3(thf)⁻ + F", "ωB97M-V": 6.39, "PBE0-D3(BJ)": 6.33, "r²SCAN-D4": 6.48, "B2GP-PLYP-D3(BJ)": 6.39}, {"member": "e⁻ + HfF4(thf) → HfF3(thf)⁻ + F", "ωB97M-V": 6.51, "PBE0-D3(BJ)": 6.4, "r²SCAN-D4": 6.58, "B2GP-PLYP-D3(BJ)": 6.48}, {"member": "e⁻ + SiF4(thf) → SiF3(thf)⁻ (as loosely held pieces) + F", "note": "SiF3(thf)⁻ has 1 stretched or broken Si–O bond (5.25 Å). Without the long bond, its pieces are SiF3 (Hirshfeld charge -0.87) and C4H8O (Hirshfeld charge -0.12). So this value isn't comparable with an intact ion's.", "ωB97M-V": 4.39, "PBE0-D3(BJ)": 4.32, "r²SCAN-D4": 4.59, "B2GP-PLYP-D3(BJ)": 4.52}, {"member": "e⁻ + GeF4(thf) → GeF3(thf)⁻ (as loosely held pieces) + F", "note": "GeF3(thf)⁻ has 1 stretched or broken Ge–O bond (5.24 Å). Without the long bond, its pieces are GeF3 (Hirshfeld charge -0.85) and C4H8O (Hirshfeld charge -0.15). So this value isn't comparable with an intact ion's.", "ωB97M-V": 1.59, "PBE0-D3(BJ)": 1.58, "r²SCAN-D4": 1.78, "B2GP-PLYP-D3(BJ)": 1.76}, {"member": "e⁻ + SnF4(thf) → SnF3(thf)⁻ (as loosely held pieces) + F", "note": "SnF3(thf)⁻ has 1 stretched or broken Sn–O bond (5.47 Å). Without the long bond, its pieces are SnF3 (Hirshfeld charge -0.85) and C4H8O (Hirshfeld charge -0.15). So this value isn't comparable with an intact ion's.", "ωB97M-V": 1.02, "PBE0-D3(BJ)": 0.93, "r²SCAN-D4": 1.16, "B2GP-PLYP-D3(BJ)": 0.99}], "agreement": {"margin": 0.05, "all methods": {"on_each_member's_sign": {"agree": 6, "disagree": 0}, "on_each_pair's_order": {"agree": 15, "disagree": 0}}, "PBE0-D3(BJ) against ωB97M-V": {"on_each_member's_sign": {"agree": 6, "disagree": 0}, "on_each_pair's_order": {"agree": 15, "disagree": 0}, "mean_difference": -0.035, "mean_absolute_difference_as_percent_of_the_mean_size": 1.9, "mean_absolute_difference_in_changes_between_members_as_percent_of_their_mean_size": 3.4}, "r²SCAN-D4 against ωB97M-V": {"on_each_member's_sign": {"agree": 6, "disagree": 0}, "on_each_pair's_order": {"agree": 15, "disagree": 0}, "mean_difference": 0.222, "mean_absolute_difference_as_percent_of_the_mean_size": 5.4, "mean_absolute_difference_in_changes_between_members_as_percent_of_their_mean_size": 7.6}, "B2GP-PLYP-D3(BJ) against ωB97M-V": {"on_each_member's_sign": {"agree": 6, "disagree": 0}, "on_each_pair's_order": {"agree": 15, "disagree": 0}, "mean_difference": 0.0967, "mean_absolute_difference_as_percent_of_the_mean_size": 2.8, "mean_absolute_difference_in_changes_between_members_as_percent_of_their_mean_size": 6.1}}}]}